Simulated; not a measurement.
{"formula": "YAlTeO6", "space_group": "P-31c", "property": "point defect", "of": {"defect": "F on O's site"}, "method": {"name": "r²SCAN supercell at one k-point, searched from several starting structures in PBEsol, corrected for its size, and set against HSE06's band edges", "program": "VASP 6.6.1, with our DFT code for the band edges and the permittivity, and pydefect 0.10.1 for the correction"}, "notes": ["Charges from +1 to −1 were calculated, in a supercell of 72 atoms whose images lie 9.8 Å apart. There, at one mean-value k-point, away from Γ, VASP relaxed eleven defect structures with PBEsol, and then, with r²SCAN, the best at each charge that the defect held. A relaxation stops, often at its first step in the second functional, once it is predicted to gain under 4 meV more in the first or 8 meV in the second, and that gain is counted. One that runs out of steps may have up to 50 meV left. The size correction (after Kumagai and Oba) uses a static permittivity of 11.0 to 12.0 by axis.", "The remaining notes are on the crystal's structure and ground state.", "The gap in r²SCAN is typically 20 to 30% too narrow, by our tests."], "caution": "Some of these results are doubtful; see the notes after them.", "values": {"host_band_gap_eV": 5.64, "stable_charges": [1, -1], "further_charges_may_be_stable": true, "transition_levels": [{"charges": "+1/-1", "above_valence_band_eV": 3.77, "below_conduction_band_eV": 1.87}], "formation_energy_with_fermi_level_at_valence_band_top_eV": {"+1": -1.9, "0": 1.94, "-1": 5.64}, "formation_energy_with_fermi_level_in_mid_gap_eV": 0.92, "growth_for_these_energies": {"favours_the_defect": "most", "chemical_potentials_from_elements_at_0_K_eV": {"F": -3.33, "O": -1.51}, "in_equilibrium_with": ["solid Al₂TeO₆ (structure by analogy)", "solid Al₂O₃ from the Materials Project", "solid YF₃ from the Materials Project", "solid Y₂Te₄O₁₁ from the Materials Project"]}, "capture_of_a_carrier": {"charge_before": -1, "captures": "hole", "zero_phonon_line_eV": 3.7, "relaxation_energy_eV": 1.35, "mean_phonon_energy_meV": 61, "huang_rhys_factor": 22.1, "classical_barrier_to_nonradiative_capture_eV": 1.02, "emission_peak_if_radiative_eV": 2.35, "emission_width_at_300_K_eV": 0.74}}, "structure": {"cell": {"a": 5.017, "c": 9.79}, "sites": [["Y", "2b", 0, 0, 0], ["Al", "2c", "1/3", "2/3", 0.25], ["Te", "2d", "2/3", "1/3", 0.25], ["O", "12i", 0.002, 0.3666, 0.1421]], "relaxed_in": "r²SCAN", "starting_structure": "a calculated one from the Alexandria database"}, "ground_state": {"method": "r²SCAN", "program": "our DFT code", "energy_above_hull_meV_per_atom": 0, "magnetic_order": "none"}, "notes_on_the_results": {"notes": ["Aligned by the mean electrostatic potential, HSE06's valence-band top lies 0.85 eV below r²SCAN's, and its conduction-band bottom 0.34 eV above r²SCAN's, whose gap is 4.44 eV with the supercell's settings. These values leave out spin–orbit coupling, which hardly changes the ground state's gap. Unless it is said below, a deep level stays put while those edges move, so its depth changes by that edge's shift.", "The level (+1/−1) takes more than one electron at once, but there the charge 0 lies 0.07 eV higher, so near that a negative U isn't shown.", "At a charge of +1, it has 1 Al at 1.99 Å, 1 Te at 2.13 Å and 1 Y at 2.42 Å, where O had 1 Al at 1.91 Å, 1 Te at 1.92 Å and 1 Y at 2.30 Å. At a charge of −1, it has 1 Al at 1.88 Å and 1 Y at 2.21 Å, where O had 1 Al at 1.91 Å, 1 Te at 1.92 Å and 1 Y at 2.30 Å (of which 1 Te is now 2.56 Å away), and lies 0.7 Å off the site.", "At a charge of −1 the defect can capture a hole from the valence-band top, which frees 3.70 eV. The atoms then move, by 4.4 amu^½ Å in mass-weighted distance, and give 1.35 eV to phonons, so the emission peaks at 2.35 eV. Of that relaxation, 0.39 eV is the correction for the cell's size, mostly for the ions' polarisation beyond it. The motion and its forces are only those within the cell. By the forces that set off that motion, the phonons' mean energy is 61 meV, and so the Huang–Rhys factor is 22. That makes the band 0.68 eV wide at half its height in the cold, and 0.74 eV at 300 K. The two states' parabolas cross 1.0 eV up, which is the classical barrier to capture without light. Any error in HSE06's gap passes into these energies. This capture is at the level (0/−1), 3.70 eV above the valence-band top and 1.94 eV below the conduction-band bottom. That isn't among the levels above, since the state at a charge of 0 misses being stable by 0.07 eV where it comes nearest. In that state, with one unpaired electron and 87% of the atoms' spin on one Te and four O, it has 1 Al at 1.91 Å, 1 Y at 2.27 Å and 1 Te at 2.43 Å, where O had 1 Al at 1.91 Å, 1 Te at 1.92 Å and 1 Y at 2.30 Å, and lies 0.4 Å off the site. Stiff modes rule the phonons' mean energy, so the Huang–Rhys factor is a lower bound. The hole is taken from its band's edge, though by this method it first traps itself in this crystal, by 0.84 eV, which would lower the zero-phonon line by as much. In our tests in GaN, this method's emission peaks were 0.15 to 0.9 eV too low.", "F₂ and O₂ are taken as no richer than at 1000 K and 1 bar, and all else is at 0 K. With the Fermi level less than 1.90 eV above the valence-band top its energy is below zero, so it would form until it had pushed the Fermi level back.", "Only the nearest neighbours are listed, so longer bonds may be left out. HSE06 often makes so wide a gap too narrow, by a few tenths of an eV or, in the widest, by over 2 eV, so levels may lie further from one edge or both than is given, and one just inside the true gap may be missed. The edges' error also passes into the formation energies of charged states, and of those with a shallow or localised carrier."], "on_the_method": {"known_error": "Twenty donors' levels were 0.15 eV from measured ones on average, but the seven deeper than 0.1 eV were 0.4 off and the worst 1.4; formation energies were 0.5 eV off for Schottky and Frenkel pairs, nearly all in halides, and a like calculation of neutral oxygen vacancies was 0.8 eV off."}}, "run_times": {"this_property": ["Our DFT code, r²SCAN single point (18 atoms, 48 k-points): 6 s on 4 vCPUs (Intel Xeon 6975P-C).", "Our DFT code, HSE06 single point with band energies (18 atoms, 32 k-points, bands at 1 k-point): 27 s on 16 vCPUs (AMD EPYC).", "Our DFT code, r²SCAN single point with band energies (18 atoms, 108 k-points, bands at 4 k-points): 12 s on 4 vCPUs (Intel Xeon 6975P-C).", "Our DFT code, r²SCAN DFPT Γ-point phonons, permittivity and Born charges with their ground state (18 atoms, 48 k-points, further k-points of its own for the field's response): 51 s on 4 vCPUs (AMD EPYC 9R45).", "pydefect, finite-size charge corrections, 11 runs: 2 to 3 s each on 4 vCPUs, summing to 26 s.", "Its runs, timed or not, include those on the perfect crystal, and any on an element, but not those behind its hull of competing phases."]}}